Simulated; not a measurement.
{"title": "A matched pair for the selective deposition of Mo: Mo(PhEt)₂, with Si(nPr)(OMe)₃ as the inhibitor, on Mo(110) and on SiO₂", "precursor": "Mo(PhEt)₂ [bis(ethylbenzene)molybdenum]", "inhibitor": "Si(nPr)(OMe)₃ [trimethoxy(propyl)silane]", "co-reactant": "H₂ [hydrogen]", "series": ["Selective deposition: each precursor, after Si(nPr)(OMe)₃ [trimethoxy(propyl)silane], on two surfaces. The first is bare Mo(110), and the second is amorphous SiO₂ with 4.1 OH per nm²", "Selective deposition: Mo(PhEt)₂ [bis(ethylbenzene)molybdenum], after each inhibitor, on two surfaces. The first is bare Mo(110), and the second is amorphous SiO₂ with 4.1 OH per nm²"], "method": "Plane-wave PAW DFT, on periodic slabs. Learned potentials quenched any glass and proposed the poses and paths, and r²SCAN+rVV10 refined the lowest, so it gives the structures, bond lengths and charges. The other functionals' energies are single points on those structures, with hybrids only where the slab has a gap. A lower pose or path may exist, and only a few sorts of first reaction were searched. On a layer those were up to three sorts at what is left of the surface, and one attack on the inhibitor.", "known_errors": "Such calculations failed our test of whether they predict a measured selectivity. A kinetic rule, which we fixed beforehand, turned their energies into a call of growth on one surface, on the other, or with no selectivity. It was right for 22 of 50 published cases (44%), where always saying “no selectivity” is right for 25. Of the 25 selective cases it got 6 and had 3 backwards, and it called 9 of the other 25 selective. Where all the functionals agreed it was right for 19 of 38. On 24 further cases it got 11, as does that same guess. This tests the slabs, the energies and that rule together, and says nothing of any one energy's accuracy. The simpler comparisons of rates that are given here weren't tested themselves, and neither they nor the methods' agreement should be read as a forecast of whether or where a film grows. Each surface is one small, ideal patch, which is taken to stay as it is. A rate is that of the most reactive site that was found, however scarce, so a face with few such sites can seem as reactive as one with many. Steps, grain boundaries, dirt, later reactions, the precursor's decomposition in the gas and the growth of nuclei are left out, so a ratio of first steps' rates isn't a film's selectivity. This method's transition states missed our check against measurements: r²SCAN+rVV10 put 18 of 19, mostly of small molecules on silicon and metals, lower against the gas than experiments do, and was off by 0.38 eV on average (76% of their mean size, or 3.7 decades in a rate at 250 °C), and rev-vdW-DF2 by 0.30 eV (59%). A second check judged r²SCAN+rVV10's mean errors by pass marks that we fixed beforehand. Its measurements are mostly of small molecules, and its desorptions mostly of weakly bound ones, near 200 K. The 55 free-energy barriers to desorption from metals were 22% off, mostly too high, which passes, but is no better than guessing one value for all (rev-vdW-DF2 was 30% off, mostly too low, and misses). Without Au and Ag r²SCAN+rVV10's error is 32%, which would miss. The 31 on bare oxides and graphite were 18% off, which passes (rev-vdW-DF2 was 29% off, and misses). The 20 prefactors of desorption were 1.5 decades off, mostly too high, which only just passes, but is no better than guessing one value for all. The 16 free-energy barriers to a first reaction on metals were 26% off, mostly too low, which misses (rev-vdW-DF2 was 26% off, mostly too low, and misses). The 14 free-energy barriers to a layer's decomposition on metals were 51% off, mostly too high, which misses, and is no better than guessing one value for all (rev-vdW-DF2 was 50% off, and misses). The worst was four times too high, in a perfect layer that left its fragments no free site, and 3 more layers gave no value. The 10 chances that a precursor reacts at a collision were 4.2 decades off, too high in 8, which misses, and is no better than guessing one value for all (rev-vdW-DF2 was 4.0 decades off, too high in 8, and misses). About half of those references are our estimates from the dose that saturates a face, whereas the calculation is for its best site. The 12 chances that H₂ or CH₄ reacts at a collision with a metal were 1.6 decades off, too high in 12, which passes (rev-vdW-DF2 was 1.0 decades off, too high in 10, and passes). The 43 full layers' densities were 27% off, which misses. On metals the outcome was right for 42 of 43 molecules that react on heating, and 18 of 27 that leave whole, which misses. Another 5 of its slowest cases hadn't ended. No rate was checked for a precursor of Mo, Ru or Hf, on a native oxide, or for any precursor on a layer. The SiO₂ slab isn't in its lowest form. The values here count from the slab as it was prepared, unless they say otherwise.", "definitions": "Energies are electronic ones, in eV, with no zero-point term. A binding energy, a top and a reaction energy count from the surface and the molecule apart, and are negative where they lie lower. A reaction's top is its highest saddle, or what stands in for one, and its products may lie higher still. Its barrier is that top above the whole molecule's bound state, as it's given. No barrier was searched between that state and the gas or a path's start, so the desorption barrier is taken as the binding's size. A reaction's values are those of the site where its path was followed, and its product may lie lower at another. A table of the fastest reaction's rates takes each method's own fastest at each temperature. But on a layer each reaction's way in from the gas was followed too, and gives the top where it's the harder step. A layer's loss counts from the intact layer, with any co-reactant apart. It's that of one of the better-held molecules, so a weaker one may go sooner, and the last ones later. A method that has no value for it is given r²SCAN+rVV10's in the fates. Those and the uptakes are a freshly dosed layer's, before any co-reactant. A star marks what is bound to the surface, and ·H a molecule or ligand that has taken up a hydrogen.", "rates": {"about": "Rates are by transition-state theory, from each named method's energies on r²SCAN+rVV10's structures, with a value for each temperature. The spread is the range of the methods' logarithms. rev-vdW-DF2 and optB88-vdW are close kin, so their agreement shows little. Gases are ideal, with their translation, rigid rotation, symmetry number and spin. Calculated vibrations are r²SCAN+rVV10's harmonic ones, of the whole molecule and of the surface's light atoms that it engages. A small imaginary one counts as real, and any under 50 cm⁻¹ is raised to that. Estimated vibrations come from a rule of ours, which turns a gas's rigid motions into soft vibrations and is fitted to calculated ones, so their prefactors are only typical ones. On 919 calculated states, most of them outside that fit, it misses the free energy's thermal part by 12% on average (about 13-fold in a rate at 280 °C), and by far more with bulky ligands, so it's shifted to match a like calculated state where there is one. For a bulky precursor that is bonded or reacting on an insulator's layer, that shift instead comes from fits of ours to how tightly its structure is held, made on about 4,000 calculated states. With each face left out in turn, they miss those states' thermal part by 5% on average (about threefold in a rate at 250 °C). They're less sure in the most crowded states, and at a top that is no saddle. On a conductor's layer the same fits are used, and are less sure, since they were made on insulators. They're corrected there by half of their mean miss on the clean face, for that precursor or else for others. Every site is taken to cover 0.2 nm², to match the calculated one, to ignore its neighbours and to trap each molecule that strikes it while it's empty. Desorption follows from that by detailed balance. “At once” marks a constant over kT/h, about 10¹³ s⁻¹, where this theory fails and no spread is given. A reaction's rate is how fast an unreacted site is converted for good, if that were its only reaction. A product can fall back until its by-product leaves, or until a further step uses it up, which is assumed to take a second. Only the time that a site spends unreacted is counted, so a rate can exceed that step's. A reaction with no barrier, whose product lies below the bound molecule, is taken straight from the gas, with no wait as that molecule, so its rate is an upper limit. A layer's group that leaves as a molecule counts as lost only once it's in the gas. An H atom that splits off an arriving molecule on a metal is assumed not to return. The rate includes the wait for a molecule, so it can't exceed the collisions, and methods that all reach that limit may still differ on the barrier. Tunnelling, other conformers and a weakly bound molecule's free gliding are left out, so the spread isn't the whole error. These are single steps on an ideal face, and not rates of growth.", "celsius": [150, 250, 350], "pressures_Pa": {"precursor": 10, "inhibitor": 100, "co-reactant": 100}}, "surfaces": {"Mo(110)": {"is": "bare Mo(110)", "work_function_eV": {"r²SCAN+rVV10": 4.74}}, "SiO₂": {"is": "amorphous SiO₂ with 4.1 OH per nm²", "note": "This is one patch of 1.5 nm² of one glass, whose sites differ from each other and from other patches'. It has strained small rings, and hollows about 5 Å deep.", "slab's_band_edges_from_the_vacuum_eV": {"r²SCAN+rVV10": {"highest_filled": -8.15, "lowest_empty": -1.93}, "HSE06-D3(BJ)": {"highest_filled": -9.09, "lowest_empty": -1.75}}}}, "precursor_on_the_clean_surfaces": {"SiO₂": {"whole_molecule": {"held_by": "no bond or hydrogen bond, going by distances", "shortest_distances_Å": {"its Mo to the face's H": 2.83}, "bader_charge_of_the_bound_molecule_e": 0.12, "binding_energy_eV": {"r²SCAN+rVV10": -1.25, "rev-vdW-DF2": -1.07, "optB88-vdW": -1.46, "HSE06-D3(BJ)": -1.32, "ωB97M-V": -1.36, "spread": "0.39 eV (31%)"}, "vibrations": "calculated", "desorption": {"log10_prefactor_per_second_at_250_C": 18.4, "log10_rate_constant_per_second": {"r²SCAN+rVV10": [5.3, 7.8, 9.5], "rev-vdW-DF2": [7.4, 9.5, 10.9], "optB88-vdW": [2.8, 5.8, 7.8], "HSE06-D3(BJ)": [4.4, 7.1, 8.9], "ωB97M-V": [4.0, 6.8, 8.6], "spread": [4.6, 3.7, 3.1]}}}, "fastest_reaction_by_r²SCAN+rVV10_at_250_C": {"equation": "O–H* + Mo(PhEt)₂ → O–Mo(PhEt)(PhEt·H)*", "doubts": ["Its top is the highest structure on the lowest way through all that DFT's search calculated, and may be no true saddle.", "Some of these results are doubtful; see the notes after them."], "sort": "addition of the face's O–H to its PhEt ligand and its Mo", "lengths_at_its_top_Å": {"O–H, parting": 2.18, "H–C, forming": 1.13, "Mo–O, forming": 3.33}, "bader_charge_of_the_gas's_atoms_at_its_end_e": 0.81, "reaction_energy_eV": {"r²SCAN+rVV10": -1.13, "rev-vdW-DF2": -1.01, "optB88-vdW": -1.49, "HSE06-D3(BJ)": -1.05, "spread": "0.48 eV (42%)"}, "vibrations": "calculated", "log10_prefactor_per_second_at_250_C": 12.7, "notes_on_the_results": {"doubts": ["An approximate top stands in for its transition state, so its rate is rough. By r²SCAN+rVV10 at 250 °C its product mostly falls back, so its rate rests on the assumed further step, and would be higher if that is quicker.", "Its reaction energy is that of a lower form of the product, to which no way was calculated."]}}, "other_reactions": [{"equation": "Mo(PhEt)₂ → Mo(PhEt)* + PhEt", "doubts": ["Some of these results are doubtful; see the notes after them."], "r²SCAN+rVV10": {"reaction_energy_with_the_by_product_in_the_gas_eV": 1.58}, "notes_on_the_results": {"doubts": ["Its top is a constrained structure, and no saddle."]}}]}}, "inhibitor_on_the_clean_surfaces": {"Mo(110)": {"cell": "1.12 nm², 64 atoms before the gas, 3×3 k-points and 540 eV", "doubts": ["Some of these results are doubtful; see the notes after them."], "whole_molecule": {"held_by": "2 bonds between its Si and the face's Mo and 4 bonds between its O and the face's Mo", "shortest_distances_Å": {"its Si to the face's Mo": 2.6, "its O to the face's Mo": 2.15}, "its_most_stretched_bond": "Si–O, by 22%", "bader_charge_of_the_bound_molecule_e": -0.93, "binding_energy_eV": {"r²SCAN+rVV10": -2.03, "rev-vdW-DF2": -1.76, "optB88-vdW": -1.78, "spread": "0.27 eV (13%)"}, "vibrations": "calculated", "desorption": {"log10_prefactor_per_second_at_250_C": 21.5, "log10_rate_constant_per_second": {"r²SCAN+rVV10": [-2.1, 2.4, 5.5], "rev-vdW-DF2": [1.1, 5.0, 7.6], "optB88-vdW": [0.9, 4.8, 7.5], "spread": [3.2, 2.6, 2.1]}}}, "fastest_reaction_by_r²SCAN+rVV10_at_250_C": {"equation": "Si(nPr)(OMe)₃ → Si(nPr)(OMe)₂* + OMe*", "doubts": ["Some of these results are doubtful; see the notes after them."], "sort": "scission of its Si–OMe bond", "lengths_at_its_top_Å": {"Si–O, parting": 2.57}, "bader_charge_of_the_gas's_atoms_at_its_end_e": -1.19, "reaction_energy_eV": {"r²SCAN+rVV10": -3.01, "rev-vdW-DF2": -2.73, "optB88-vdW": -2.78, "spread": "0.28 eV (9%)"}, "vibrations": "calculated", "notes_on_the_results": {"doubts": ["Another proposed path, which might be lower, came to nothing in DFT.", "Its reaction energy is that of a lower form of the product, to which no way was calculated."]}}, "other_reactions": [{"equation": "Si(nPr)(OMe)₃ → SiC₅H₁₃O₂* + CH₂O* + H*, in which further bonds part too", "doubts": ["Some of these results are doubtful; see the notes after them."], "r²SCAN+rVV10": {"reaction_energy_eV": -3.41}, "notes_on_the_results": {"doubts": ["Bonds other than its own changed too, and the energies include that.", "Its reaction energy is that of a lower form of the product, to which no way was calculated."]}}], "notes_on_the_results": {"doubts": ["The bound molecule has a bond far longer than in the gas (Si–O, by 22%), so it's only loosely called whole."]}}, "SiO₂": {"whole_molecule": {"held_by": "2 hydrogen bonds between its O and the face's H", "shortest_distances_Å": {"its O to the face's H": 1.68}, "bader_charge_of_the_bound_molecule_e": 0.07, "binding_energy_eV": {"r²SCAN+rVV10": -1.42, "rev-vdW-DF2": -1.36, "optB88-vdW": -1.7, "HSE06-D3(BJ)": -1.54, "ωB97M-V": -1.47, "spread": "0.34 eV (24%)"}, "vibrations": "calculated", "desorption": {"log10_prefactor_per_second_at_250_C": 20.5, "log10_rate_constant_per_second": {"r²SCAN+rVV10": [4.8, 7.8, 9.9], "rev-vdW-DF2": [5.6, 8.5, 10.4], "optB88-vdW": [1.5, 5.2, 7.6], "HSE06-D3(BJ)": [3.4, 6.7, 8.9], "ωB97M-V": [4.3, 7.4, 9.5], "spread": [4.1, 3.3, 2.8]}}}, "fastest_reaction_by_r²SCAN+rVV10_at_250_C": {"equation": "O–H* + Si(nPr)(OMe)₃ → O–Si(nPr)(OMe)₂* + MeOH", "sort": "exchange of its OMe with the face's O–H", "lengths_at_its_top_Å": {"O–H, parting": 1.36, "Si–O, parting": 1.78, "H–O, forming": 1.08, "Si–O, forming": 2.09}, "reaction_energy_with_the_by_product_in_the_gas_eV": {"r²SCAN+rVV10": -0.9, "rev-vdW-DF2": -0.85, "optB88-vdW": -1.02, "HSE06-D3(BJ)": -1.0, "ωB97M-V": -0.91, "spread": "0.17 eV (19%)"}, "desorption_barrier_of_the_by_product_eV": {"r²SCAN+rVV10": 0.4, "rev-vdW-DF2": 0.32, "optB88-vdW": 0.43, "HSE06-D3(BJ)": 0.33, "ωB97M-V": 0.39, "spread": "0.11 eV (27%)"}, "vibrations": "calculated", "log10_prefactor_per_second_at_250_C": 12.0}}}, "inhibitor_layers": {"Mo(110)": {"form": "a layer of SiC₅H₁₃O₂ and CH₂O from Si(nPr)(OMe)₃, held by Si–Mo and O–Mo bonds (Si(nPr)(OMe)₃ → SiC₅H₁₃O₂* + CH₂O* + ½ H₂)", "doubts": ["Some of these results are doubtful; see the notes after them."], "molecules_in_the_cell": 3, "molecules_per_nm2": 2.0, "height_Å": 6.0, "bonds_to_the_face_of_its_largest_fragment": {"Si–Mo": {"for_each_molecule": 1.0, "mean_Å": 2.5}, "O–Mo": {"for_each_molecule": 1.7, "mean_Å": 2.25}}, "share_of_the_face_hidden_from_above": 0.97, "widest_opening_from_above_Å": 0.8, "widest_opening_with_one_missing_Å": 4.0, "energy_of_adding_the_first_eV": {"r²SCAN+rVV10": -2.9, "rev-vdW-DF2": -2.66, "optB88-vdW": -2.62, "spread": "0.28 eV (10%)"}, "loss_by_heat": {"equation": "C₅H₁₃O₂Si* → C₃H₇* + C₂H₆O₂Si*", "doubts": ["Some of these results are doubtful; see the notes after them."], "reaction_energy_eV": {"r²SCAN+rVV10": 0.28, "rev-vdW-DF2": 0.32, "optB88-vdW": 0.47, "spread": "0.19 eV (68%)"}, "vibrations": "calculated and estimated", "log10_rate_of_crossing_its_top_per_molecule_per_second": {"r²SCAN+rVV10": [3.3, 5.1, 6.4], "rev-vdW-DF2": [3.5, 5.3, 6.6], "optB88-vdW": [2.2, 4.3, 5.7], "spread": [1.3, 1.0, 0.9]}, "notes_on_the_results": {"doubts": ["By r²SCAN+rVV10 at 250 °C its product mostly falls back, so its rate of crossing is an upper limit on its decomposing by this path.", "A stretch of its way has no located saddle, and a higher one may lie there.", "In C₅H₁₃O₂Si* → C₃H₇* + C₂H₆O₂Si* nothing was followed to the gas. Its products lie where the path ended, which may be far above their lowest places. So the molecule may decompose nearly as fast as it crosses that top.", "Its molecules also rest on the face by a fully bonded N, O or S. Scissions at that atom weren't searched, so the layer may go far sooner than this."]}}, "loss_by_H₂": {"equation": "C₅H₁₃O₂Si* + H₂ → C₅H₁₄O₂Si + H*", "doubts": ["An estimate of a top's vibrations is raised by 0.07 eV at 500 K, which is the median excess of the calculated ones in like losses.", "Some of these results are doubtful; see the notes after them."], "reaction_energy_with_the_by_product_in_the_gas_eV": {"r²SCAN+rVV10": 1.07, "rev-vdW-DF2": 1.0, "optB88-vdW": 1.25, "spread": "0.25 eV (23%)"}, "vibrations": "calculated and estimated", "log10_rate_per_molecule_per_second": {"r²SCAN+rVV10": [-9.4, -6.3, -4.6], "rev-vdW-DF2": [-8.6, -6.1, -4.5], "optB88-vdW": [-8.5, -6.0, -4.4], "spread": [0.9, 0.3, 0.2]}, "notes_on_the_results": {"doubts": ["Its top has no imaginary vibration among the atoms that were moved, so it's very flat, or needs more of the face to move.", "Its saddle is very loose, or another motion's.", "A path with a saddle 1.15 eV lower was passed over, for its poorer product or its other stages.", "The layer is crowded, in that its weakest molecule gains 1.0 eV less than a lone one in r²SCAN+rVV10. Any one molecule's loss can relieve that, so a fast loss may only thin the layer."]}}, "notes_on_the_results": {"doubts": ["A lone molecule's first product reacted further as DFT relaxed it, and the layer is of what it became. In a crowded layer that might not happen.", "The program warned of the cell with 4 molecules (density in vacuum)."]}}, "SiO₂": {"form": "a layer of SiC₅H₁₃O₂ from Si(nPr)(OMe)₃, held by Si–O bonds, in place of some of the face's H (Si(nPr)(OMe)₃ + H* → SiC₅H₁₃O₂* + CH₄O)", "molecules_in_the_cell": 4, "molecules_per_nm2": 2.8, "height_Å": 4.7, "bonds_to_the_face": {"Si–O": {"for_each_molecule": 1.0, "mean_Å": 1.64}}, "hydrogen_bonds": {"the face's O–H to its O": {"for_each_molecule": 0.2, "mean_Å": 1.66}}, "share_of_the_face_hidden_from_above": 0.97, "widest_opening_from_above_Å": 0.7, "widest_opening_with_one_missing_Å": 4.2, "face's_protons_left_in_the_cell": {"O–H": 2}, "energy_of_adding_the_first_eV": {"r²SCAN+rVV10": -0.97, "rev-vdW-DF2": -0.94, "optB88-vdW": -1.12, "HSE06-D3(BJ)": -1.1, "ωB97M-V": -1.0, "spread": "0.18 eV (19%)"}, "loss_by_heat": {"equation": "C₅H₁₃O₂Si* + H* → C₃H₈ + C₂H₆O₂Si*", "doubts": ["The step C₅H₁₃O₂Si* + H* → C₃H₈ + C₂H₆O₂Si* uses up a cell's 2 remaining acidic H, so by itself it can take at most 2 of its 4 molecules, and only thins the layer.", "Some of these results are doubtful; see the notes after them."], "reaction_energy_with_the_by_product_in_the_gas_eV": {"r²SCAN+rVV10": -0.63, "rev-vdW-DF2": -0.66, "optB88-vdW": -0.49, "HSE06-D3(BJ)": -0.66, "ωB97M-V": -0.55, "spread": "0.17 eV (27%)"}, "vibrations": "calculated", "log10_rate_per_molecule_per_second": {"r²SCAN+rVV10": [-17.2, -11.5, -7.6], "rev-vdW-DF2": [-16.5, -10.9, -7.1], "optB88-vdW": [-17.7, -11.9, -8.0], "HSE06-D3(BJ)": [-17.9, -12.1, -8.1], "ωB97M-V": [-19.4, -13.3, -9.1], "spread": [2.9, 2.4, 2.0]}, "notes_on_the_results": {"doubts": ["A stretch of its way has no located saddle, and a higher one may lie there.", "The step C₅H₁₃O₃Si* + H* → C₅H₁₄O₃Si uses up a cell's 2 remaining acidic H, so by itself it can take at most 2 of its 4 molecules, and only thins the layer.", "The layer is crowded, in that its weakest molecule gains 0.3 eV less than a lone one in r²SCAN+rVV10. Any one molecule's loss can relieve that, so a fast loss may only thin the layer."]}}, "loss_by_H₂": {"equation": "C₅H₁₃O₂Si* + H₂ → C₅H₁₄O₂Si + H*", "doubts": ["Some of these results are doubtful; see the notes after them."], "reaction_energy_with_the_by_product_in_the_gas_eV": {"r²SCAN+rVV10": 2.1, "rev-vdW-DF2": 1.87, "optB88-vdW": 2.33, "HSE06-D3(BJ)": 1.99, "ωB97M-V": 2.19, "spread": "0.46 eV (22%)"}, "vibrations": "calculated", "log10_rate_per_molecule_per_second": {"r²SCAN+rVV10": [-28.0, -22.1, -18.1], "rev-vdW-DF2": [-27.4, -21.6, -17.6], "optB88-vdW": [-28.2, -22.2, -18.2], "HSE06-D3(BJ)": [-28.0, -22.1, -18.0], "ωB97M-V": [-29.0, -22.9, -18.7], "spread": [1.6, 1.3, 1.1]}, "notes_on_the_results": {"doubts": ["This is of H₂'s binding. No bound state of the whole molecule was found.", "The layer is crowded, in that its weakest molecule gains 0.3 eV less than a lone one in r²SCAN+rVV10. Any one molecule's loss can relieve that, so a fast loss may only thin the layer."]}}, "notes_on_the_results": {"doubts": ["By r²SCAN+rVV10 this form wouldn't be taken up in 100 s at 100 Pa and then stay for a second, between 100 and 300 °C, so the layer may not form."]}}}, "precursor_on_a_full_layer": {"Mo(110)": {"note": "These take the layer as given, though r²SCAN+rVV10 doesn't show it to stay at 150 or 250 or 350 °C.", "cell": "1.54 nm², with 163 atoms in the slab and its layer, 2×2 k-points and a cutoff of 540 eV", "not_searched": ["The products of scission of its Mo–PhEt bond didn't keep their bonds as DFT relaxed them."], "whole_molecule": {"held_by": "no bond or hydrogen bond, going by distances", "shortest_distances_Å": {"its H to an inhibitor's H": 2.14}, "height_of_its_Mo_above_the_undisturbed_layer's_highest_heavy_atom_Å": 1.7, "bader_charge_of_the_bound_molecule_e": 0.04, "binding_energy_eV": {"r²SCAN+rVV10": -0.85, "rev-vdW-DF2": -0.74, "optB88-vdW": -1.1, "spread": "0.36 eV (42%)"}, "vibrations": "estimated", "desorption": {"log10_prefactor_per_second_at_250_C": 18.4, "log10_rate_constant_per_second": {"r²SCAN+rVV10": [9.6, 11.3, 12.5], "rev-vdW-DF2": [10.9, 12.4, "at once"], "optB88-vdW": [6.7, 9.0, 10.5], "spread": [4.2, 3.4, null]}}}, "fastest_reaction_by_r²SCAN+rVV10_at_250_C": {"equation": "Mo(PhEt)₂ → C₁₆H₁₉Mo* + H*, by C–H scission", "doubts": ["Some of these results are doubtful; see the notes after them."], "sort": "scission of one of its C–H bonds", "lengths_at_its_top_Å": {"C–H, parting": 1.59}, "reaction_energy_eV": {"r²SCAN+rVV10": -0.82, "rev-vdW-DF2": -0.49, "optB88-vdW": -0.7, "spread": "0.33 eV (40%)"}, "vibrations": "estimated", "log10_prefactor_per_second_at_250_C": 11.7, "notes_on_the_results": {"doubts": ["By r²SCAN+rVV10 at 250 °C its H could return within a second, so its rate holds only if that H is carried off.", "Its saddle wasn't followed down to the reactants and the products."]}}}, "SiO₂": {"note": "These take the layer as given, though r²SCAN+rVV10 doesn't show it to stay at 150 or 250 or 350 °C.", "not_searched": ["The clean face's reaction Mo(PhEt)₂ → Mo(PhEt)* + PhEt wasn't searched here."], "whole_molecule": {"held_by": "no bond or hydrogen bond, going by distances", "shortest_distances_Å": {"its H to an inhibitor's H": 2.22}, "height_of_its_Mo_above_the_undisturbed_layer's_highest_heavy_atom_Å": 2.8, "bader_charge_of_the_bound_molecule_e": 0.01, "binding_energy_eV": {"r²SCAN+rVV10": -0.72, "rev-vdW-DF2": -0.63, "optB88-vdW": -0.96, "HSE06-D3(BJ)": -0.73, "spread": "0.33 eV (46%)"}, "vibrations": "estimated", "desorption": {"log10_prefactor_per_second_at_250_C": 18.4, "log10_rate_constant_per_second": {"r²SCAN+rVV10": [11.2, 12.6, "at once"], "rev-vdW-DF2": [12.3, "at once", "at once"], "optB88-vdW": [8.3, 10.3, 11.6], "HSE06-D3(BJ)": [11.1, 12.6, "at once"], "spread": [4.0, null, null]}}}, "other_reactions": [{"equation": "O–H* + Mo(PhEt)₂ → O–Mo(PhEt)(PhEt·H)*", "doubts": ["Some of these results are doubtful; see the notes after them."], "r²SCAN+rVV10": {"reaction_energy_eV": 2.37}, "notes_on_the_results": {"doubts": ["At 250 °C its product mostly falls back.", "Its saddle wasn't followed down to the reactants and the products."]}}]}}, "precursor_on_a_layer_with_one_molecule_missing": {"Mo(110)": {"note": "These take the layer as given, though r²SCAN+rVV10 doesn't show it to stay at 150 or 250 or 350 °C.", "cell": "1.54 nm², with 138 atoms in the slab and its layer, 2×2 k-points and a cutoff of 540 eV", "not_searched": ["No further reaction was searched, since in the learned potential the precursor reacts freely with the face itself."], "whole_molecule": {"held_by": "bonding of its C to the face's Mo", "shortest_distances_Å": {"its C to the face's Mo": 2.27}, "height_of_its_Mo_above_the_undisturbed_layer's_highest_heavy_atom_Å": -1.1, "bader_charge_of_the_bound_molecule_e": -0.6, "binding_energy_eV": {"r²SCAN+rVV10": -1.32, "rev-vdW-DF2": -1.08, "optB88-vdW": -1.24, "spread": "0.24 eV (18%)"}, "vibrations": "estimated", "desorption": {"log10_prefactor_per_second_at_250_C": 19.0, "log10_rate_constant_per_second": {"r²SCAN+rVV10": [3.2, 6.2, 8.2], "rev-vdW-DF2": [6.1, 8.6, 10.2], "optB88-vdW": [4.2, 7.0, 8.9], "spread": [2.9, 2.4, 2.0]}}}, "other_reactions": [{"equation": "Mo(PhEt)₂ → its products* (C–H parted)", "doubts": ["Some of these results are doubtful; see the notes after them."], "r²SCAN+rVV10": {"reaction_energy_eV": -2.49}, "notes_on_the_results": {"doubts": ["No barrier was found.", "That nothing hinders its way from the gas is the learned potential's finding alone."]}}]}, "SiO₂": {"note": "These take the layer as given, though r²SCAN+rVV10 doesn't show it to stay at 150 or 250 or 350 °C.", "not_searched": ["The clean face's reaction Mo(PhEt)₂ → Mo(PhEt)* + PhEt wasn't searched here."], "whole_molecule": {"held_by": "no bond or hydrogen bond, going by distances", "shortest_distances_Å": {"its H to the face's O": 2.36}, "height_of_its_Mo_above_the_undisturbed_layer's_highest_heavy_atom_Å": 1.2, "bader_charge_of_the_bound_molecule_e": 0.03, "binding_energy_eV": {"r²SCAN+rVV10": -0.91, "rev-vdW-DF2": -0.82, "optB88-vdW": -1.21, "HSE06-D3(BJ)": -0.93, "spread": "0.39 eV (43%)"}, "vibrations": "estimated", "desorption": {"log10_prefactor_per_second_at_250_C": 18.4, "log10_rate_constant_per_second": {"r²SCAN+rVV10": [8.9, 10.7, 12.0], "rev-vdW-DF2": [10.0, 11.6, 12.7], "optB88-vdW": [5.3, 7.8, 9.5], "HSE06-D3(BJ)": [8.7, 10.6, 11.8], "spread": [4.7, 3.8, 3.2]}}}, "fastest_reaction_by_r²SCAN+rVV10_at_250_C": {"equation": "O–H* + Mo(PhEt)₂ → O–Mo(PhEt)(PhEt·H)*", "doubts": ["Some of these results are doubtful; see the notes after them."], "sort": "addition of the face's O–H to its PhEt ligand and its Mo", "lengths_at_its_top_Å": {"O–H, parting": 1.15, "H–C, forming": 1.45, "Mo–O, forming": 2.14}, "reaction_energy_eV": {"r²SCAN+rVV10": 0.19, "rev-vdW-DF2": 0.45, "optB88-vdW": -0.18, "HSE06-D3(BJ)": 0.47, "spread": "0.65 eV (342%)"}, "vibrations": "estimated", "log10_prefactor_per_second_at_250_C": 11.2, "notes_on_the_results": {"doubts": ["By r²SCAN+rVV10 at 250 °C its product mostly falls back, so its rate rests on the assumed further step, and would be higher if that is quicker.", "Its saddle wasn't followed down to the reactants and the products."]}}}}, "comparison": {"about": "These are calculated steps on ideal slabs, and no forecast of whether or where a film grows, even where the methods agree. A rule that we built on such steps called 22 of 50 published cases of selective deposition rightly (44%), where always saying “no selectivity” gets 25. What follows comes from the same states as the rates above. The precursor's uptake is how often an empty site gains it for at least a second. Where the bound molecule stays that long, every collision is assumed to count, less any that a calculated saddle before that state turns back. Otherwise it's the collisions times the chance of its likeliest reaction that leaves its central atom there. It has a range where a product can fall back or carry that atom off, or where the whole molecule, if it ignored its neighbours, would fill most sites but leaves within a second, as the further step that uses that state up takes a second or no time. Where r²SCAN+rVV10 has a by-product leave within that second, its calculated exit is the further step, and gives no range. By our own criterion the inhibitor stays where a lone molecule takes the layer's form within 100 s at 100 Pa, and then can't return to the gas within a second. A form that loses an H to a metal, or an acidic one to a bare metallic nitride's N or a metal's adsorbed O (whose hop to the metal is assumed), stays instead unless it's over 0.2 eV uphill in free energy, with that H adsorbed or gone as H₂ at 0.1 Pa, and always where we lack the H's energy. The layer is then taken to be complete, unless heat removes one of its molecules, or takes one over the top of a scission on a metal (other than a β hydrogen's), within a second, which may only thin it, and the precursor then has no rate. Nor has it where a form that wouldn't last crosses such a top, or loses one of two fragments other than H, sooner than it returns to the gas. Otherwise, where no form stays the surface is taken to be clean, though a few molecules may still break there, and where only another form does, whose layer wasn't calculated, the precursor has no rate. A layer is full by our own cut-off on what a further molecule gains, and a missing molecule's site is as it was before the inhibitor came. Further bonds, cross-links and reactions of a molecule's leftover ligands are left out, and only a few sorts of loss were searched. A form that has given off a by-product is assumed not to return, though on a hydroxylated oxide it might, by taking a neighbouring OH's proton.", "the_inhibitor's_fate": {"Mo(110)": {"note": "These leave out a possible way of decomposing, which wasn't searched.", "r²SCAN+rVV10": ["thins or decomposes", "thins or decomposes", "thins or decomposes"], "rev-vdW-DF2": ["thins or decomposes", "thins or decomposes", "thins or decomposes"], "optB88-vdW": ["thins or decomposes", "thins or decomposes", "thins or decomposes"]}, "SiO₂": {"r²SCAN+rVV10": ["reacts too slowly to stay", "reacts too slowly to stay", "reacts too slowly to stay"], "rev-vdW-DF2": ["reacts too slowly to stay", "reacts too slowly to stay", "reacts too slowly to stay"], "optB88-vdW": ["reacts too slowly to stay", "stays", "stays"], "HSE06-D3(BJ)": ["reacts too slowly to stay", "reacts too slowly to stay", "reacts too slowly to stay"], "ωB97M-V": ["reacts too slowly to stay", "reacts too slowly to stay", "reacts too slowly to stay"]}}, "log10_of_the_precursor's_uptake_on_Mo(110)_over_that_on_SiO₂": {"without the inhibitor": {"r²SCAN+rVV10": ["5.9 to 7.4", "5.9 to 9.7", "5.9 to 11.3"], "rev-vdW-DF2": ["6.5 to 8.9", "6.4 to 10.9", "6.3 to 12.3"], "optB88-vdW": ["0.0 to 3.2", "2.0 to 6.3", "2.6 to 8.4"], "spread": [6.5, 4.6, 3.9]}}, "at_250_C": {"the inhibitor": "By r²SCAN+rVV10, on Mo(110) the inhibitor thins or decomposes, and on SiO₂ it reacts too slowly to stay. On Mo(110) heat breaks up a better-held molecule of the layer in very roughly 10^-5 s (C₅H₁₃O₂Si* → C₃H₇* + C₂H₆O₂Si*, +0.3 eV), though its fragments may rejoin. What that leaves can differ from the calculated gap. On Mo(110) the layer is of what a lone molecule went on to become (Si(nPr)(OMe)₃ → SiC₅H₁₃O₂* + CH₂O* + ½ H₂) after scission of one of its C–H bonds, which might not happen in a crowd. On SiO₂ the inhibitor would react in about 10^3.2 s, so a longer dose or a slightly lower barrier would leave some of it. By optB88-vdW, on SiO₂ it stays.", "without the inhibitor": "By r²SCAN+rVV10, on Mo(110) the precursor binds by 4.0 eV and stays, and is assumed to be taken up at every collision, which is an upper limit, as any barrier on its way in is left out. On Mo(110) its bound state already has a bond far longer than in the gas, and so is partly reacted. On SiO₂ the precursor is taken up by reacting (O–H* + Mo(PhEt)₂ → O–Mo(PhEt)(PhEt·H)*), at very roughly 10^-6 s⁻¹, or at very roughly 10^-2 s⁻¹ if that product, which can fall back, is used up at once. On SiO₂ the top is approximate, so the rate is rough. On SiO₂ that reaction may have an easier way than the one that is given, so the rate may be too low. Its calculated uptake is at least tenfold faster on Mo(110) by all 3 methods."}}, "run_times": {"about": "Measured hours of all the calculations that this pair draws on, most of which other records share. A card is a GPU.", "programs": ["dft", "dft", "PET-MAD-S 1.6.0", "simple-dftd3 1.7"], "r²SCAN+rVV10": {"core_hours": 2518.78, "card_hours": 1.25}, "rev-vdW-DF2": {"core_hours": 227.92}, "optB88-vdW": {"core_hours": 188.87}, "HSE06-D3(BJ)": {"core_hours": 31.01, "card_hours": 0.22}, "ωB97M-V": {"core_hours": 0.78, "card_hours": 0.36}, "searches, and other runs": {"core_hours": 799.44, "card_hours": 0.28}}}